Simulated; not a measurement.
{"formula": "Sr16Ti8O31", "space_group": "P-1", "property": "Bader charges", "method": {"name": "r²SCAN+U (U = 1.4 eV on Ti), with Bader's analysis of the density", "program": "our DFT code", "known_error": "In our tests on over 100 crystals, our DFT code's and VASP's mean charges of an element differed by 0.01 e in the median, and by about 0.3 e at most, in perchlorates, where our DFT code's match a calculation with all the electrons."}, "notes": ["Sites are numbered by element in the order of the structure's list, and are given only where an element's atoms differ by 0.05 e or more.", "A Bader charge is not an oxidation state: in a salt it's usually smaller, and in an alloy it also counts how the atoms share the space.", "Our own script averages the atoms' charges, and gives any maximum of the density on a bond between two like atoms of a non-metal or metalloid to those atoms.", "Electrons between the atoms, as in an electride, count as an atom's unless the density has a maximum there.", "The remaining notes are on the crystal's structure and ground state.", "r²SCAN+U can choose the wrong magnetic order, or give one to a crystal that really has none."], "caution": "The crystal's structure or ground state is in some doubt; see the notes after the results.", "structure": {"cell": {"a": 6.868, "b": 11.022, "c": 11.745, "alpha": 117.83, "beta": 102.06, "gamma": 89.93}, "sites": [["Sr", "2i", 0.0928, 0.0271, 0.8033], ["Sr", "2i", 0.0938, 0.5286, 0.8027], ["Sr", "2i", 0.1484, 0.3457, 0.4452], ["Sr", "2i", 0.1595, 0.8519, 0.4483], ["Sr", "2i", 0.3405, 0.3992, 0.0497], ["Sr", "2i", 0.3415, 0.9006, 0.052], ["Sr", "2i", 0.4053, 0.2202, 0.6957], ["Sr", "2i", 0.407, 0.7287, 0.7013], ["Ti", "2i", 0.1233, 0.6873, 0.1229], ["Ti", "2i", 0.1262, 0.1861, 0.125], ["Ti", "2i", 0.3736, 0.5642, 0.3716], ["Ti", "2i", 0.3735, 0.0618, 0.3737], ["O", "1a", 0, 0, 0], ["O", "1c", 0, 0.5, 0], ["O", "1f", 0.5, 0, 0.5], ["O", "2i", 0.0031, 0.2524, 0.002], ["O", "2i", 0.1123, 0.2753, 0.7948], ["O", "2i", 0.1122, 0.773, 0.797], ["O", "2i", 0.1361, 0.1018, 0.4552], ["O", "2i", 0.1551, 0.5971, 0.4629], ["O", "2i", 0.248, 0.1213, 0.2478], ["O", "2i", 0.2498, 0.8743, 0.2503], ["O", "2i", 0.2538, 0.6233, 0.251], ["O", "2i", 0.2579, 0.3744, 0.2574], ["O", "2i", 0.3629, 0.1482, 0.0451], ["O", "2i", 0.3627, 0.6465, 0.0448], ["O", "2i", 0.3786, 0.4815, 0.6916], ["O", "2i", 0.3862, 0.9779, 0.7033], ["O", "2i", 0.4942, 0.2541, 0.4964]], "relaxed_in": "r²SCAN+U (U = 1.4 eV on Ti)", "starting_structure": "a guess, made by putting other elements into another crystal's structure, and relaxing or resizing it with learned potentials"}, "values": {"mean_charges_e": {"Sr": 1.58, "Ti": 2.24, "O": -1.4}, "charges_of_unlike_sites_e": {"Ti1": 2.3, "Ti2": 2.32, "Ti3": 2.03, "Ti4": 2.32, "O1": -1.35, "O2": -1.36, "O3": -1.37, "O4": -1.36, "O5": -1.43, "O6": -1.43, "O7": -1.44, "O8": -1.43, "O9": -1.35, "O10": -1.36, "O11": -1.34, "O12": -1.38, "O13": -1.43, "O14": -1.43, "O15": -1.44, "O16": -1.43, "O17": -1.38}, "mean_basin_volumes_Å3": {"Sr": 16.5, "Ti": 7.5, "O": 14.2}}, "ground_state": {"method": "r²SCAN+U", "program": "our DFT code", "energy_above_hull_meV_per_atom": 10, "magnetic_order": "ferromagnetic", "kind_of_order_is_decided_in_this_method": false}, "notes_on_the_results": {"notes": ["The remaining notes are on the crystal's structure and ground state.", "The lowest calculated mixture of competing phases rests on the fitted energy of Ti, with which that metal's compounds are usually off by 0.1 eV for each of its atoms, and seldom by over 0.3. Alloys and other metal-rich compounds of Ti are left out in r²SCAN+U, and one of them might lower the mixture.", "The magnetic order is undecided, since the lowest states are too close to rank with confidence.", "The crystal comes out as a metal with its U, which suits insulators: a U favours moments, and an order of charges or orbitals that would open a gap can be missed."]}, "run_times": {"this_property": ["Our DFT code, r²SCAN+U single point with Bader charges (55 atoms, 60 k-points, spin-polarised): 4.2 min on 16 vCPUs (AMD EPYC)."]}}